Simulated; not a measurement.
{"material": "amorphous SiO₂/largely crystalline HfO₂ with an oxide layer of 75% Lu and 25% Ho", "family": "dipole layers between amorphous silica and largely crystalline hafnia", "design": {"dopant": "Ho", "codopant": "Lu", "share": 75}, "added_cations_1e14_per_cm2": {"Ho": 1.81, "Lu": 5.44}, "method": "Learned potentials made this structure. NEP89 quenched the two films, and PET-MAD relaxed them, and then, with every mass set to 25 u, melted the middle of the stack at 5000 K, held it at 3200 K for 4.5 ps, cooled it to 1400 K in 9 ps and then to 100 K, and relaxed it. r²SCAN in our DFT code at 500 eV (PAW, Γ point, dipole correction) then relaxed it for up to 12 steps, towards 0.12 eV/Å. Atoms tagged 0 stayed where the potentials put them, and those tagged 2 moved as one body. The undoped stacks' and crystalline oxides' values were calculated beforehand in our DFT code, with the same PAW files. A threshold shift is the vacuum step of a blank, which is the same stack with a layer of HfO₂, less this stack's. The learned potential is poor for open 4f shells, so it melted Y in place of Ho, and only the DFT relaxation tells the two apart. There Ho is trivalent, with its 4f electrons held in the core, so their levels are left out of the gap.", "check_against_measurements": "This method missed its check: for six elements, differences between mean shifts were 0.32 V off, where 0.25 was allowed and predicting no change gives 0.44. That supports a large change's direction, and not its size. The other quantities are unchecked. No measured shift was compared for Ho. No measured shift was compared for Lu.", "limits": "There is no silicon channel, gate metal or fixed charge, and the layer was put at the interface by hand. The potentials have no explicit long-range electrostatics. PET-MAD's energies favour large dipoles more than r²SCAN's do, so it probably exaggerates differences between layers. The slab's free faces can set its gap. The melt's height is fixed by an assumed volume for each oxide, which the added thickness mostly repeats.", "note": "This is one small glass. Its step scatters from glass to glass by 0.6 to 1.2 V, depending on the layer, so only the mean of many is a prediction. A state's shares are as our DFT code divides it among the atoms, and another division would give other shares.", "caution": "Some of these results are doubtful; see the notes after them.", "zero_of_the_shifts": "The blank only adds HfO₂ to HfO₂, which should shift nothing, yet its vacuum step lies 0.26 ± 0.05 V from that of the stack with no layer, for an unknown cause. So the zero of these shifts is unsure by about that much, and those from the blank were mostly more negative than the measured ones. This layer's mean shift is negative from the blank and positive from the stack with no layer, so the calculation doesn't show which way it moves a threshold.", "threshold_shift_of_all_cells_V": {"mean": -0.136, "standard_error": 0.077, "cells": 128, "mean_from_the_stack_with_no_layer": 0.129}, "r2SCAN": {"vacuum_step_hafnia_less_silica_eV": -0.022, "slab_gap_eV": 3.847, "highest_filled_state_shares": {"O": 0.96, "Si": 0.0, "Hf": 0.04, "Ho": 0.0, "Lu": 0.0}, "lowest_empty_state_shares": {"O": 0.66, "Si": 0.19, "Hf": 0.09, "Ho": 0.02, "Lu": 0.04}, "threshold_shift_V": -1.839, "largest_force_left_eV_per_angstrom": 0.116, "dopants": {"Ho": {"effective_coordination_number": 5.35, "oxygen_bond_angstrom": 2.265, "share_of_its_oxygens_on_Si": 0.18, "share_of_its_oxygens_on_Hf": 0.64}, "Lu": {"effective_coordination_number": 5.25, "oxygen_bond_angstrom": 2.232, "share_of_its_oxygens_on_Si": 0.46, "share_of_its_oxygens_on_Hf": 0.46}}, "Si_O_Si_bridges": 44, "oxygens_on_one_Si": 8, "O_O_bonds": 0}, "structure_from_the_learned_potentials": {"cell_angstrom": [10.5, 10.5, 29.0], "elements": "O O O O Si O Si O O O O O Si O O Si Si Si O Si Si O O O Si O Si O O Si O O O Si O O O O O Si Si O O Si O O O O O Si Si O O O O O O Si Si O Si O O O Si Si O O Si O O Si O Hf Hf O O O O O O O O O O O O Hf O O Hf Hf O O O Hf Hf O O Hf O Hf Hf O Hf Hf Hf Hf O O Hf O Hf O O O O O O O O O O Hf O O O O Hf Hf Hf Hf O O O O Hf O Hf O O Hf O O Ho O O O O O O Lu Lu O O O Ho O Lu Lu Lu O Lu O", "tags": "01001111001000010100011011110001001000001110110010001011111100011010110121211222221112211222122211121112112111222212111121112122211212222221211111111111111111111111", "positions_angstrom": [[7.958, 3.794, 7.583], [6.152, 8.57, 10.012], [5.118, 6.359, 5.283], [9.864, 5.05, 6.032], [3.021, 9.463, 9.498], [0.734, 3.175, 9.769], [4.374, 4.127, 10.277], [0.888, 4.005, 12.383], [9.252, 0.925, 7.735], [0.346, 1.408, 5.602], [5.456, 10.02, 12.144], [6.62, 9.999, 7.597], [1.799, 3.466, 8.546], [5.679, 4.941, 7.372], [5.818, 0.955, 5.424], [0.727, 7.734, 11.712], [1.825, 1.175, 6.279], [5.935, 8.569, 11.624], [1.164, 7.209, 6.49], [4.845, 2.131, 5.975], [5.746, 4.946, 5.739], [5.886, 3.862, 9.616], [6.733, 2.144, 11.81], [1.703, 10.051, 6.285], [4.751, 0.182, 13.484], [7.417, 8.244, 12.319], [8.348, 6.858, 12.02], [9.285, 2.564, 11.503], [5.318, 7.782, 7.613], [0.31, 5.913, 7.064], [3.46, 8.271, 5.938], [4.234, 3.581, 11.774], [8.858, 8.914, 8.764], [5.643, 9.071, 8.546], [4.909, 7.402, 12.177], [2.117, 8.838, 8.363], [7.311, 4.863, 5.274], [4.976, 3.59, 5.223], [1.847, 2.175, 7.567], [2.095, 8.552, 6.765], [9.455, 7.51, 9.328], [8.563, 0.406, 12.687], [7.936, 0.646, 10.021], [9.296, 1.217, 6.105], [9.946, 7.112, 12.507], [3.263, 3.609, 9.195], [4.357, 10.012, 8.864], [9.771, 6.56, 8.089], [8.451, 6.795, 10.391], [6.4, 3.652, 8.056], [5.002, 7.804, 6.013], [8.697, 2.614, 5.529], [0.364, 7.718, 10.15], [8.28, 0.032, 5.556], [2.412, 0.181, 10.321], [10.39, 0.104, 10.009], [3.965, 5.737, 10.401], [9.068, 0.019, 9.058], [0.349, 2.961, 11.313], [2.06, 6.82, 12.123], [6.719, 10.214, 5.96], [3.318, 1.574, 5.701], [5.481, 2.404, 7.485], [5.554, 10.02, 14.726], [1.03, 0.145, 11.118], [8.514, 4.124, 6.087], [3.263, 8.279, 10.524], [6.064, 8.851, 5.335], [8.054, 1.392, 11.478], [7.839, 7.715, 15.573], [1.253, 4.799, 7.796], [3.573, 6.95, 11.347], [6.306, 2.442, 21.953], [9.335, 9.316, 19.693], [7.771, 2.44, 23.346], [10.146, 0.732, 20.124], [0.249, 3.519, 14.996], [1.053, 5.942, 21.957], [1.054, 9.447, 21.953], [1.056, 2.445, 21.963], [9.029, 9.455, 21.756], [3.817, 7.696, 23.712], [7.676, 4.154, 19.839], [9.482, 9.402, 17.655], [7.664, 2.245, 18.352], [6.624, 4.188, 23.775], [3.78, 9.456, 21.757], [1.552, 9.644, 14.583], [3.963, 6.144, 17.49], [3.816, 4.194, 23.723], [5.193, 7.69, 22.247], [7.776, 5.939, 23.345], [3.133, 10.451, 13.46], [1.379, 7.695, 23.765], [9.032, 2.443, 21.764], [5.187, 0.692, 22.245], [8.275, 0.561, 17.389], [4.946, 2.588, 17.664], [0.943, 9.325, 12.141], [10.438, 0.695, 22.248], [5.338, 0.743, 19.983], [5.92, 2.617, 19.342], [5.941, 9.387, 19.204], [6.629, 7.69, 23.771], [4.094, 6.046, 19.585], [9.699, 7.687, 16.34], [7.776, 9.444, 23.342], [0.779, 5.605, 18.501], [1.112, 7.335, 17.382], [7.905, 3.387, 14.244], [2.526, 5.942, 23.342], [6.303, 9.442, 21.957], [2.524, 2.444, 23.351], [9.063, 4.194, 23.719], [2.2, 6.219, 19.631], [1.372, 0.692, 23.774], [10.092, 1.967, 17.736], [0.884, 1.087, 14.722], [4.318, 9.059, 17.879], [1.655, 4.197, 17.412], [9.063, 0.692, 23.72], [10.117, 7.459, 20.105], [4.967, 4.285, 20.033], [8.415, 6.082, 19.765], [6.62, 0.692, 23.771], [1.068, 1.547, 11.938], [3.814, 0.695, 23.719], [1.375, 4.196, 23.777], [10.441, 7.695, 22.244], [9.261, 2.61, 19.594], [2.948, 7.877, 16.823], [10.44, 4.192, 22.251], [7.741, 10.411, 19.436], [9.03, 5.945, 21.76], [9.068, 7.696, 23.713], [3.783, 5.94, 21.759], [2.525, 9.447, 23.341], [3.781, 2.447, 21.765], [5.188, 4.189, 22.25], [10.154, 8.996, 14.859], [6.304, 5.938, 21.96], [1.052, 2.516, 16.439], [5.062, 7.682, 20.11], [6.433, 10.318, 17.347], [7.777, 5.374, 15.045], [9.278, 6.063, 17.939], [7.56, 7.871, 19.468], [2.986, 2.164, 15.91], [7.67, 5.691, 12.824], [5.718, 4.643, 15.129], [2.877, 4.388, 14.49], [7.778, 9.508, 14.346], [1.115, 5.416, 14.074], [9.978, 6.07, 15.232], [2.47, 9.863, 16.31], [10.339, 4.306, 19.918], [4.456, 0.498, 16.618], [2.316, 7.665, 14.918], [5.99, 3.495, 13.185], [9.396, 2.022, 14.038], [2.629, 2.442, 13.65], [8.403, 0.713, 15.429], [4.046, 4.198, 16.301], [4.766, 1.794, 13.767]]}, "structure_after_r2SCAN": {"cell_angstrom": [10.5, 10.5, 29.0], "elements": "O O O O Si O Si O O O O O Si O O Si Si Si O Si Si O O O Si O Si O O Si O O O Si O O O O O Si Si O O Si O O O O O Si Si O O O O O O Si Si O Si O O O Si Si O O Si O O Si O Hf Hf O O O O O O O O O O O O Hf O O Hf Hf O O O Hf Hf O O Hf O Hf Hf O Hf Hf Hf Hf O O Hf O Hf O O O O O O O O O O Hf O O O O Hf Hf Hf Hf O O O O Hf O Hf O O Hf O O Ho O O O O O O Lu Lu O O O Ho O Lu Lu Lu O Lu O", "tags": "01001111001000010100011011110001001000001110110010001011111100011010110121211222221112211222122211121112112111222212111121112122211212222221211111111111111111111111", "positions_angstrom": [[7.958, 3.794, 7.583], [6.181, 8.546, 9.984], [5.118, 6.359, 5.283], [9.864, 5.05, 6.032], [3.03, 9.448, 9.502], [0.735, 3.139, 9.729], [4.378, 4.055, 10.301], [0.978, 4.106, 12.25], [9.252, 0.925, 7.735], [0.346, 1.408, 5.602], [5.554, 10.066, 12.05], [6.62, 9.999, 7.597], [1.799, 3.466, 8.546], [5.679, 4.941, 7.372], [5.818, 0.955, 5.424], [0.725, 7.75, 11.709], [1.825, 1.175, 6.279], [5.98, 8.583, 11.595], [1.164, 7.209, 6.49], [4.845, 2.131, 5.975], [5.746, 4.946, 5.739], [5.886, 3.848, 9.611], [6.807, 2.195, 11.771], [1.703, 10.051, 6.285], [4.898, 0.186, 13.429], [7.452, 8.232, 12.282], [8.361, 6.839, 11.994], [9.339, 2.591, 11.466], [5.318, 7.782, 7.613], [0.31, 5.913, 7.064], [3.46, 8.271, 5.938], [4.234, 3.404, 11.755], [8.858, 8.914, 8.764], [5.643, 9.071, 8.546], [4.927, 7.46, 12.18], [2.117, 8.838, 8.363], [7.311, 4.863, 5.274], [4.976, 3.59, 5.223], [1.847, 2.175, 7.567], [2.095, 8.552, 6.765], [9.46, 7.51, 9.33], [8.652, 0.4, 12.617], [7.96, 0.671, 9.999], [9.296, 1.217, 6.105], [9.931, 7.142, 12.48], [3.265, 3.632, 9.178], [4.357, 10.012, 8.864], [9.771, 6.56, 8.089], [8.459, 6.76, 10.367], [6.4, 3.652, 8.056], [5.002, 7.804, 6.013], [8.697, 2.614, 5.529], [0.368, 7.73, 10.143], [8.28, 0.032, 5.556], [2.434, 0.163, 10.337], [10.422, 0.101, 9.995], [4.016, 5.665, 10.532], [9.087, 0.017, 9.063], [0.395, 2.996, 11.289], [2.072, 6.854, 12.11], [6.719, 10.214, 5.96], [3.318, 1.574, 5.701], [5.481, 2.404, 7.485], [5.685, 9.946, 14.635], [1.045, 0.159, 11.123], [8.514, 4.124, 6.087], [3.305, 8.212, 10.449], [6.064, 8.851, 5.335], [8.113, 1.418, 11.454], [8.032, 7.66, 15.473], [1.253, 4.799, 7.796], [3.602, 6.947, 11.368], [6.544, 2.412, 21.812], [9.587, 9.292, 19.562], [8.009, 2.41, 23.204], [10.376, 0.703, 19.972], [0.546, 3.466, 14.837], [1.291, 5.913, 21.815], [1.292, 9.417, 21.811], [1.294, 2.416, 21.821], [9.267, 9.426, 21.614], [4.055, 7.666, 23.57], [7.917, 4.15, 19.698], [9.706, 9.377, 17.522], [7.854, 2.186, 18.296], [6.861, 4.158, 23.634], [4.018, 9.427, 21.615], [1.747, 9.627, 14.546], [4.209, 6.112, 17.378], [4.053, 4.164, 23.581], [5.431, 7.661, 22.105], [8.014, 5.909, 23.203], [3.278, 10.486, 13.376], [1.616, 7.665, 23.623], [9.27, 2.413, 21.622], [5.425, 0.663, 22.104], [8.505, 0.54, 17.296], [5.155, 2.527, 17.546], [0.986, 9.334, 12.13], [10.675, 0.666, 22.106], [5.564, 0.698, 19.856], [6.111, 2.57, 19.23], [6.18, 9.347, 19.075], [6.867, 7.66, 23.63], [4.326, 6.024, 19.47], [9.9, 7.643, 16.251], [8.014, 9.414, 23.2], [0.99, 5.613, 18.409], [1.317, 7.309, 17.241], [8.112, 3.379, 14.17], [2.764, 5.913, 23.2], [6.541, 9.412, 21.815], [2.762, 2.414, 23.209], [9.301, 4.164, 23.578], [2.439, 6.261, 19.476], [1.61, 0.663, 23.633], [10.257, 1.976, 17.597], [1.041, 1.023, 14.716], [4.565, 9.027, 17.752], [1.866, 4.217, 17.279], [9.301, 0.662, 23.579], [10.364, 7.411, 19.939], [5.192, 4.257, 19.892], [8.632, 6.066, 19.637], [6.858, 0.663, 23.629], [1.09, 1.572, 11.938], [4.052, 0.666, 23.577], [1.613, 4.167, 23.635], [10.679, 7.666, 22.102], [9.478, 2.606, 19.473], [3.174, 7.839, 16.726], [10.678, 4.162, 22.109], [7.979, 10.361, 19.304], [9.268, 5.915, 21.618], [9.306, 7.667, 23.571], [4.021, 5.91, 21.618], [2.762, 9.417, 23.199], [4.019, 2.418, 21.623], [5.426, 4.159, 22.109], [10.37, 8.929, 14.77], [6.542, 5.908, 21.818], [1.266, 2.504, 16.352], [5.305, 7.644, 19.97], [6.662, 10.287, 17.209], [7.988, 5.354, 15.0], [9.483, 6.031, 17.803], [7.79, 7.847, 19.331], [3.183, 2.145, 15.831], [7.679, 5.668, 12.794], [5.945, 4.629, 15.127], [3.153, 4.389, 14.367], [7.9, 9.455, 14.307], [1.345, 5.389, 14.022], [10.172, 6.014, 15.14], [2.686, 9.832, 16.253], [10.577, 4.287, 19.794], [4.671, 0.454, 16.539], [2.565, 7.639, 14.831], [6.146, 3.543, 13.189], [9.577, 1.965, 13.982], [2.837, 2.434, 13.568], [8.561, 0.674, 15.331], [4.247, 4.168, 16.245], [4.977, 1.777, 13.782]]}, "notes_on_the_results": {"known_limit": "Where our DFT code holds a lanthanide's 4f shell in the core, it uses pslibrary's PAW files with an added f projector. That projector was set by agreement with VASP, so a repeat in VASP isn't wholly independent. "}, "run_times": ["melt and quench of 2 cells with the learned potential PET-MAD, 64 runs (164 atoms): 2,231 to 6,120 s each on 4 vCPUs (AMD EPYC, Intel Xeon).", "r²SCAN relaxation in our DFT code, 128 runs (164 atoms): 119 to 1,340 s each on 16 vCPUs (AMD EPYC, Intel Xeon).", "HSE06 single point in our DFT code, 4 runs (164 atoms): 562 to 1,025 s each on 16 vCPUs (AMD EPYC, Intel Xeon)."]}